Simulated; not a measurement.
{"formula": "C23H14Br2O", "space_group": "P-1", "property": "electric field gradients and quadrupole couplings", "method": {"name": "r²SCAN+rVV10", "program": "dft", "known_error": "In our tests on 74 crystals, 83 quadrupole couplings of various elements lay typically 10% from the measured ones, and within 25% four times in five, though small ones can be far off."}, "notes": ["The gradients are for atoms at rest. Vzz is the tensor's principal value of largest size. A coupling is the size of eQVzz/h, for the isotope's tabulated quadrupole moment Q (Stone, IAEA, INDC(NDS)-0833, 2021). A site's number counts its element's sites in the structure's order.", "Our tests had no ²H. Where water or a CH₃, NH₃ or NH₄ group turns, a measured coupling is an average, and can be far smaller.", "The remaining notes are on the crystal's structure and ground state.", "In a crystal of molecules, the gap in r²SCAN+rVV10 was typically 35 to 45% narrower than by G₀W₀ in our tests."], "caution": "Some of these results are doubtful; see the notes after them.", "structure": {"cell": {"a": 9.903, "b": 10.133, "c": 10.522, "alpha": 108.41, "beta": 97.97, "gamma": 113.71}, "sites": [["C", "2i", -0.0006, 0.1536, 0.1496], ["C", "2i", 0.0324, 0.8304, 0.9753], ["C", "2i", 0.0856, 0.2232, 0.966], ["C", "2i", 0.1507, 0.1928, 0.2183], ["C", "2i", 0.1697, 0.8309, 0.4398], ["C", "2i", 0.1796, 0.1682, 0.3488], ["C", "2i", 0.2362, 0.2651, 0.035], ["C", "2i", 0.2293, 0.576, 0.6651], ["C", "2i", 0.2356, 0.747, 0.3696], ["C", "2i", 0.2469, 0.6046, 0.8062], ["C", "2i", 0.2446, 0.9349, 0.5826], ["C", "2i", 0.2695, 0.2518, 0.1614], ["C", "2i", 0.2813, 0.4792, 0.5861], ["C", "2i", 0.3143, 0.5334, 0.8671], ["C", "2i", 0.3403, 0.2071, 0.4221], ["C", "2i", 0.3507, 0.4081, 0.6463], ["C", "2i", 0.3651, 0.4357, 0.7877], ["C", "2i", 0.378, 0.7605, 0.436], ["C", "2i", 0.3813, 0.9493, 0.6509], ["C", "2i", 0.4066, 0.1233, 0.3514], ["C", "2i", 0.4142, 0.3117, 0.5667], ["C", "2i", 0.4473, 0.6742, 0.367], ["C", "2i", 0.4532, 0.8652, 0.5819], ["H", "2i", 0.0603, 0.2337, 0.8672], ["H", "2i", 0.0916, 0.891, 0.8049], ["H", "2i", 0.0604, 0.8194, 0.3885], ["H", "2i", 0.1496, 0.8609, 0.0283], ["H", "2i", 0.1759, 0.6301, 0.6166], ["H", "2i", 0.1904, 0.9996, 0.636], ["H", "2i", 0.2059, 0.6798, 0.8678], ["H", "2i", 0.2711, 0.462, 0.4774], ["H", "2i", 0.3247, 0.5525, 0.9762], ["H", "2i", 0.3285, 0.3077, -0.0096], ["H", "2i", 0.3481, 0.0424, 0.2418], ["H", "2i", 0.3878, 0.2869, 0.2152], ["H", "2i", 0.416, 0.3784, 0.8342], ["H", "2i", 0.3866, 0.591, 0.2584], ["O", "2i", 0.0756, 0.1131, 0.3971], ["Br", "2i", 0.1325, 0.6087, 0.1765], ["Br", "2i", 0.4716, 0.0832, 0.8464]], "relaxed_in": "r²SCAN+rVV10", "starting_structure": "a measured one from the Crystallography Open Database"}, "values": {"sites": {"C1": {"Vzz_1e21_V_per_m2": 3.44, "asymmetry": 0.1}, "C2": {"Vzz_1e21_V_per_m2": 2.91, "asymmetry": 0.16}, "C3": {"Vzz_1e21_V_per_m2": 3.56, "asymmetry": 0.07}, "C4": {"Vzz_1e21_V_per_m2": 2.33, "asymmetry": 0.43}, "C5": {"Vzz_1e21_V_per_m2": 2.76, "asymmetry": 0.16}, "C6": {"Vzz_1e21_V_per_m2": 4.64, "asymmetry": 0.11}, "C7": {"Vzz_1e21_V_per_m2": 2.94, "asymmetry": 0.11}, "C8": {"Vzz_1e21_V_per_m2": 3.03, "asymmetry": 0.11}, "C9": {"Vzz_1e21_V_per_m2": -3.27, "asymmetry": 0.83}, "C10": {"Vzz_1e21_V_per_m2": 3.05, "asymmetry": 0.11}, "C11": {"Vzz_1e21_V_per_m2": 2.83, "asymmetry": 0.26}, "C12": {"Vzz_1e21_V_per_m2": 3.47, "asymmetry": 0.11}, "C13": {"Vzz_1e21_V_per_m2": 2.77, "asymmetry": 0.18}, "C14": {"Vzz_1e21_V_per_m2": 2.96, "asymmetry": 0.13}, "C15": {"Vzz_1e21_V_per_m2": 2.35, "asymmetry": 0.38}, "C16": {"Vzz_1e21_V_per_m2": 2.5, "asymmetry": 0.47}, "C17": {"Vzz_1e21_V_per_m2": 2.64, "asymmetry": 0.24}, "C18": {"Vzz_1e21_V_per_m2": 2.24, "asymmetry": 0.39}, "C19": {"Vzz_1e21_V_per_m2": -3.3, "asymmetry": 0.83}, "C20": {"Vzz_1e21_V_per_m2": 2.68, "asymmetry": 0.2}, "C21": {"Vzz_1e21_V_per_m2": 2.64, "asymmetry": 0.35}, "C22": {"Vzz_1e21_V_per_m2": 2.64, "asymmetry": 0.21}, "C23": {"Vzz_1e21_V_per_m2": 2.14, "asymmetry": 0.36}, "H1": {"Vzz_1e21_V_per_m2": 2.88, "asymmetry": 0.05, "isotope": "2H", "quadrupole_coupling_size_MHz": 0.199, "highest_NQR_line_MHz": 0.152}, "H2": {"Vzz_1e21_V_per_m2": 2.86, "asymmetry": 0.04, "isotope": "2H", "quadrupole_coupling_size_MHz": 0.198, "highest_NQR_line_MHz": 0.15}, "H3": {"Vzz_1e21_V_per_m2": 2.87, "asymmetry": 0.06, "isotope": "2H", "quadrupole_coupling_size_MHz": 0.198, "highest_NQR_line_MHz": 0.152}, "H4": {"Vzz_1e21_V_per_m2": 2.88, "asymmetry": 0.05, "isotope": "2H", "quadrupole_coupling_size_MHz": 0.199, "highest_NQR_line_MHz": 0.152}, "H5": {"Vzz_1e21_V_per_m2": 2.87, "asymmetry": 0.06, "isotope": "2H", "quadrupole_coupling_size_MHz": 0.198, "highest_NQR_line_MHz": 0.151}, "H6": {"Vzz_1e21_V_per_m2": 2.85, "asymmetry": 0.06, "isotope": "2H", "quadrupole_coupling_size_MHz": 0.197, "highest_NQR_line_MHz": 0.151}, "H7": {"Vzz_1e21_V_per_m2": 2.91, "asymmetry": 0.06, "isotope": "2H", "quadrupole_coupling_size_MHz": 0.201, "highest_NQR_line_MHz": 0.154}, "H8": {"Vzz_1e21_V_per_m2": 2.85, "asymmetry": 0.07, "isotope": "2H", "quadrupole_coupling_size_MHz": 0.197, "highest_NQR_line_MHz": 0.151}, "H9": {"Vzz_1e21_V_per_m2": 2.86, "asymmetry": 0.06, "isotope": "2H", "quadrupole_coupling_size_MHz": 0.198, "highest_NQR_line_MHz": 0.151}, "H10": {"Vzz_1e21_V_per_m2": 2.93, "asymmetry": 0.06, "isotope": "2H", "quadrupole_coupling_size_MHz": 0.203, "highest_NQR_line_MHz": 0.155}, "H11": {"Vzz_1e21_V_per_m2": 2.86, "asymmetry": 0.08, "isotope": "2H", "quadrupole_coupling_size_MHz": 0.197, "highest_NQR_line_MHz": 0.152}, "H12": {"Vzz_1e21_V_per_m2": 2.83, "asymmetry": 0.05, "isotope": "2H", "quadrupole_coupling_size_MHz": 0.196, "highest_NQR_line_MHz": 0.15}, "H13": {"Vzz_1e21_V_per_m2": 2.86, "asymmetry": 0.07, "isotope": "2H", "quadrupole_coupling_size_MHz": 0.198, "highest_NQR_line_MHz": 0.152}, "H14": {"Vzz_1e21_V_per_m2": 2.84, "asymmetry": 0.08, "isotope": "2H", "quadrupole_coupling_size_MHz": 0.196, "highest_NQR_line_MHz": 0.151}, "O": {"Vzz_1e21_V_per_m2": -17.8, "asymmetry": 0.27, "isotope": "17O", "quadrupole_coupling_size_MHz": 11.0, "highest_NQR_line_MHz": 3.26}, "Br1": {"Vzz_1e21_V_per_m2": 74.7, "asymmetry": 0.11, "Vzz_axis": "towards a neighbouring C", "isotope": "79Br", "quadrupole_coupling_size_MHz": 558, "highest_NQR_line_MHz": 279}, "Br2": {"Vzz_1e21_V_per_m2": 73.6, "asymmetry": 0.09, "Vzz_axis": "towards a neighbouring C", "isotope": "79Br", "quadrupole_coupling_size_MHz": 549, "highest_NQR_line_MHz": 275}}}, "ground_state": {"method": "r²SCAN+rVV10", "program": "dft", "energy_above_hull_meV_per_atom": 199, "magnetic_order": "none"}, "notes_on_the_results": {"notes": ["By Löwdin's projections, Br1's p orbital along the axis of Vzz holds 1.21 electrons, and the two across it 1.94 each on average; Br2's p orbital along the axis of Vzz holds 1.21 electrons, and the two across it 1.94 each on average. These counts move charge from anions to cations, so they compare only between sites with like neighbours, and to about 0.03 electron. In our tests such counts followed large changes of a gradient, but not always those of about 10%.", "Where the asymmetry is near 1, Vzz's sign and axis say little.", "The remaining notes are on the crystal's structure and ground state.", "Its volume ends 6% smaller than in the measured structure from which it began. The calculation leaves out thermal and zero-point expansion."]}, "run_times": {"this_property": ["r²SCAN+rVV10 single point with electric field gradients (80 atoms, 48 k-points): 50 s on 16 vCPUs (Intel Xeon).", "r²SCAN+rVV10 single point (80 atoms, 48 k-points): 94 s on 16 vCPUs (Intel Xeon).", "Together these used 38 vCPU-minutes."]}}